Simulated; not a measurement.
{"formula": "(NH4)2SnCl6", "space_group": "Fm-3m", "property": "electric field gradients and quadrupole couplings", "method": {"name": "r²SCAN+rVV10", "program": "dft", "known_error": "In our tests on 74 crystals, 83 quadrupole couplings of various elements lay typically 10% from the measured ones, and within 25% four times in five, though small ones can be far off."}, "notes": ["The gradients are for atoms at rest. Vzz is the tensor's principal value of largest size. A coupling is the size of eQVzz/h, for the isotope's tabulated quadrupole moment Q (Stone, IAEA, INDC(NDS)-0833, 2021).", "Spin–orbit coupling is left out, which can move the gradients at and beside Sn. In our tests it moved some heavy elements' by next to nothing, and Bi's in Bi₂Se₃ by over half.", "Our tests had no ²H, and no ¹⁴N in a molecule. Where water or a CH₃, NH₃ or NH₄ group turns, a measured coupling is an average, and can be far smaller.", "The remaining notes are on the crystal's structure and ground state.", "In a crystal of molecules, the gap in r²SCAN+rVV10 was typically 35 to 45% narrower than by G₀W₀ in our tests."], "caution": "The crystal's structure or ground state is in some doubt; see the notes after the results.", "structure": {"cell": {"a": 9.921}, "sites": [["N", "8c", 0.25, 0.25, 0.25], ["H", "32f", 0.3097, 0.3097, 0.3097], ["Sn", "4a", 0, 0, 0], ["Cl", "24e", 0.2462, 0, 0]], "relaxed_in": "r²SCAN+rVV10", "starting_structure": "a measured one from the Crystallography Open Database"}, "values": {"sites": {"N": {"Vzz_1e21_V_per_m2": 0.0}, "H": {"Vzz_1e21_V_per_m2": 3.11, "asymmetry": 0.0, "isotope": "2H", "quadrupole_coupling_size_MHz": 0.215, "highest_NQR_line_MHz": 0.161}, "Sn": {"Vzz_1e21_V_per_m2": 0.0}, "Cl": {"Vzz_1e21_V_per_m2": 15.9, "asymmetry": 0.0, "Vzz_axis": "along ⟨100⟩ (towards a neighbouring Sn)", "isotope": "35Cl", "quadrupole_coupling_size_MHz": 31.4, "highest_NQR_line_MHz": 15.7}}}, "ground_state": {"method": "r²SCAN+rVV10", "program": "dft", "energy_above_hull_meV_per_atom": 0, "magnetic_order": "none"}, "notes_on_the_results": {"notes": ["Among the atoms of Cl, Vzz lies along 3 different directions.", "By Löwdin's projections, Cl's p orbital along the axis of Vzz holds 1.63 electrons, and the two across it 1.94 each on average. These counts move charge from anions to cations, so they compare only between sites with like neighbours, and to about 0.03 electron. In our tests such counts followed large changes of a gradient, but not always those of about 10%.", "The remaining notes are on the crystal's structure and ground state.", "Learned potentials relaxed some other structures of this formula and put them higher, and DFT didn't calculate them, so one may still be lower."]}, "run_times": {"this_property": ["r²SCAN+rVV10 single point with electric field gradients (17 atoms, 6×6×6 k-mesh): 12 s on 4 vCPUs (AMD EPYC).", "r²SCAN+rVV10 single point (17 atoms, 6×6×6 k-mesh): 14 s on 4 vCPUs (AMD EPYC).", "Together these used 1.7 vCPU-minutes."]}}